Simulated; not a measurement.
{"formula": "Mn2NiSi", "space_group": "I-4m2", "property": "orbital make-up of the electronic states", "method": {"name": "r²SCAN, with Löwdin's projections of the states", "program": "our DFT code", "known_error": "In our tests on 61 crystals, our DFT code and VASP agreed within 0.05 eV on a centre and 1 point on a share nine times in ten, but another choice of orbitals often changes a share by 10 to 60% of itself, and typically moves a centre by 0.1 eV, or by 0.3 for an early metal's d and 0.7 for a metal's p."}, "notes": ["Our DFT code projects the states on free atoms' orbitals, made orthogonal by Löwdin's method, and our own script averages over energy, so counts and shares are approximate.", "A shell's centre is the mean energy of the middle 80% of its filled states, over all its element's atoms, and its marks are the means around their 10% and 90% points. Its count includes its share of the bonds, so a formally empty shell has one too.", "Energies are from the Fermi level, and states are counted down to −12 eV, or −17 for Si 3p. A shell may have gaps between its marks, so its centre is a mean and needn't be a level. Weight in a distant band can pull a mark far out, and the centre too.", "Densities of states are of both spins, and are converged to about 5%, except beside narrow peaks and in dips. Those at the Fermi level are averaged over about 0.1 eV, so beside a steep edge they take in its tail.", "The rest of the states lies in shells that aren't named, such as most elements' outer s, or in no orbital, as between the atoms. Most metals' empty p shells aren't projected on, so their neighbours' counts and shares take in part of that weight.", "The remaining notes are on the crystal's structure and ground state.", "r²SCAN can give a metal moments that are too large, or that the real one lacks, and can choose the wrong order.", "r²SCAN's large moments on Mn made several metals' volumes over 5% too large in our tests."], "values": {"filled_shells": {"Mn 3d": {"electrons_per_atom": 5.7, "centre_eV": -3.25, "lower_mark_eV": -5.2, "upper_mark_eV": -1.1}, "Ni 3d": {"electrons_per_atom": 8.9, "centre_eV": -2.41, "lower_mark_eV": -4.3, "upper_mark_eV": -1.1}, "Si 3p": {"electrons_per_atom": 3.4, "centre_eV": -4.54, "lower_mark_eV": -6.8, "upper_mark_eV": -1.1}}, "states_at_the_fermi_level_per_eV_per_atom": 0.47, "mean_states_per_eV_per_atom_in_ranges_from_the_fermi_level": {"−1.5 to 0 eV": 0.6, "−0.3 to 0 eV": 0.59, "0 to 0.3 eV": 0.43, "0 to 1.5 eV": 0.84}, "shares_at_the_fermi_level_percent": {"Mn 3d": 53, "Ni 3d": 27, "Si 3p": 12, "the rest": 8}, "states_at_the_fermi_level_per_eV_per_atom_of_its_element": {"Mn 3d": 0.5, "Ni 3d": 0.51, "Si 3p": 0.23}}, "structure": {"cell": {"a": 3.805, "c": 6.662}, "sites": [["Mn", "2a", 0, 0, 0], ["Mn", "2c", 0, 0.5, 0.25], ["Ni", "2b", 0, 0, 0.5], ["Si", "2d", 0, 0.5, 0.75]], "relaxed_in": "r²SCAN", "starting_structure": "a calculated one from the Alexandria database"}, "ground_state": {"method": "r²SCAN", "program": "our DFT code", "energy_above_hull_meV_per_atom": 117, "magnetic_order": "ferrimagnetic"}, "notes_on_the_results": {"notes": ["Within 1.5 eV of the Fermi level the density of states, per eV and atom and averaged over about 0.1 eV, is highest (1.26) at +1.10 eV. Within 1.5 eV of the Fermi level it is lowest (0.41) at +0.20 eV."]}, "run_times": {"this_property": ["Our DFT code, r²SCAN single point with density of states (4 atoms, 11×11×11 k-mesh, 20×20×20 k-mesh for the density of states, spin-polarised): 26 s on 16 vCPUs (AMD EPYC)."]}}